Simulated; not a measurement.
{"formula": "RhS2Br12", "space_group": "R-3m", "property": "lattice thermal conductivity", "of": {"temperature_K": 300}, "method": {"name": "harmonic phonons by finite displacements in r²SCAN+rVV10", "program": "Our DFT code for the forces and phonopy 4.13 for the interpolation, with our own scripts for the force constants and sums", "known_error": "In our tests of r²SCAN, 11 of 136 crystals with a measured structure had an imaginary mode, and in 7 crystals whose lowest mode was at 20i to 73i cm⁻¹, VASP's lay within 9 cm⁻¹ of it."}, "notes": ["The electrons are smeared by 0.15 eV, which weakens any anomaly that comes from the Fermi surface.", "In a metal an imaginary mode can depend on the functional: in our test on a compound without moments, one of about 70i cm⁻¹ in r²SCAN was a real 75 in PBEsol.", "The k-points can move a metal's low modes far: in our tests a denser mesh raised one by half in one metal, and made a large imaginary one real in another.", "Wavevectors q are in the reciprocal axes of the conventional cell."], "caution": "The crystal's structure or ground state is in some doubt; see the notes after the results.", "structure": {"cell": {"a": 11.194, "c": 14.29}, "sites": [["Rh", "3a", 0, 0, 0], ["S", "6c", 0, 0, 0.2723], ["Br", "18h", 0.1018, 0.8982, 0.104], ["Br", "18h", 0.1052, 0.8948, 0.6591]], "relaxed_in": "r²SCAN+rVV10", "starting_structure": "a calculated one, made by putting other elements into a structure from the Materials Project or the Crystallography Open Database and relaxing it with the learned potential PET-OMat"}, "values": {"conductivity_W_per_m_K": null}, "ground_state": {"method": "r²SCAN+rVV10", "program": "our DFT code", "energy_above_hull_meV_per_atom": 67, "magnetic_order": "none"}, "notes_on_the_results": {"notes": ["No conductivity was calculated, since the Boltzmann equation needs every phonon to be real.", "There are imaginary modes at 2 of the 4 wavevectors that were calculated. The lowest calculated mode is 16i cm⁻¹ at q = (0, 0, 3/2). It has 100% of its kinetic energy on Br, and moves the atoms mostly perpendicular to c. Br moves furthest. So the crystal, as calculated, would probably distort at 0 K, unless zero-point motion prevents it. Heat can make such a structure stable, which harmonic phonons can't show.", "The remaining notes are on the crystal's structure and ground state.", "The ground state's Fermi level lies about 0.3 eV below a gap of about 1.5 eV, with 1 hole between them for every 15 atoms.", "In our runs, under 1% of the halogen-rich crystals that began from a measured structure were metals without moments. So the real crystal may distort, split its valences or take moments, and have a gap, though HSE06 seldom opened one in such a metal's own structure."]}, "run_times": {"this_property": ["Our DFT code, r²SCAN+rVV10 single point, 82 runs: from 12 s (15 atoms, 128 k-points) to 5.3 min (30 atoms, 216 k-points) on 16 vCPUs, summing to 2.9 h.", "phonopy, phonon spectrum and thermal properties from given force constants (15 atoms): 2 s on 4 vCPUs (AMD EPYC).", "phonopy, phonon density of states from given force constants (15 atoms): 2 s on 4 vCPUs (AMD EPYC).", "Together these used 46 vCPU-hours."]}}